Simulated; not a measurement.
{"formula": "Ni3Se4", "space_group": "P-1", "property": "Bader charges", "method": {"name": "r²SCAN, with Bader's analysis of the density", "program": "our DFT code", "known_error": "In our tests on over 100 crystals, our DFT code's and VASP's mean charges of an element differed by 0.01 e in the median, and by about 0.3 e at most, in perchlorates, where our DFT code's match a calculation with all the electrons."}, "notes": ["Sites are numbered by element in the order of the structure's list, and are given only where an element's atoms differ by 0.05 e or more.", "A Bader charge is not an oxidation state: in a salt it's usually smaller, and in an alloy it also counts how the atoms share the space.", "Our own script averages the atoms' charges, and gives any maximum of the density on a bond between two like atoms of a non-metal or metalloid to those atoms.", "Electrons between the atoms, as in an electride, count as an atom's unless the density has a maximum there.", "The remaining notes are on the crystal's structure and ground state.", "Without a U, r²SCAN can turn an insulating sulfide or selenide with moments into a metal, as r²SCAN did GaV₄S₈ in our tests, though most such metals had no gap in HSE06 either.", "r²SCAN can give a metal moments that are too large, or that the real one lacks, and can choose the wrong order."], "values": {"mean_charges_e": {"Ni": 0.53, "Se": -0.4}, "charges_of_unlike_sites_e": {"Se1": -0.35, "Se2": -0.45}, "mean_basin_volumes_Å3": {"Ni": 11.2, "Se": 22.2}}, "structure": {"cell": {"a": 3.741, "b": 6.147, "c": 6.116, "alpha": 63.39, "beta": 77.04, "gamma": 86.34}, "sites": [["Ni", "1a", 0, 0, 0], ["Ni", "2i", 0.3285, 0.2934, 0.4607], ["Se", "2i", 0.1136, 0.4561, 0.7466], ["Se", "2i", 0.4098, 0.0433, 0.2473]], "relaxed_in": "r²SCAN", "starting_structure": "a calculated one from the Alexandria database"}, "ground_state": {"method": "r²SCAN", "program": "our DFT code", "energy_above_hull_meV_per_atom": 47, "magnetic_order": "antiferromagnetic"}, "notes_on_the_results": {"notes": ["The remaining notes are on the crystal's structure and ground state.", "The crystal lies 47 meV per atom above another structure of this formula, one from the Materials Project in space group Fd-3m."]}, "run_times": {"this_property": ["Our DFT code, r²SCAN single point with Bader charges (14 atoms, 432 k-points, spin-polarised): 2.5 min on 16 vCPUs (Intel Xeon)."]}}